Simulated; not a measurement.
{"material": "amorphous C₈₀H₁₅B₅ at 1.950 g/cm³", "family": "covalent amorphous films", "design": {"base": "C", "second": "B", "second_percent": 5, "third": "H", "third_percent": 15, "fourth": null, "fourth_percent": 0, "packing": 63}, "nominal_atomic_percent": {"B": 5.0, "C": 80.0, "H": 15.0}, "method": "One cell of this glass, which learned potentials quenched from the melt and DFT then relaxed. One cell's values scatter about the glass's. Springs hindered gas molecules from forming while it was hot, and where there is Si they also hinder any O from bonding to C or H. The density is an input. So fast a quench leaves far more dangling bonds than a real film has, and the composition may really crystallise or unmix. VASP then calculated the cells in r²SCAN+rVV10 at one k-point, without spin. A cell counts as relaxed if no force is over 0.15 eV/Å. A learned potential proposes how the ions follow a strain or a field, and directions in which it slides are pinned. That can leave one cell's modulus a fifth too high. The moduli are Voigt's averages, an upper bound. Neighbours are counted within 0.4 Å of the sum of their covalent radii but not across four-membered rings, and their means are over the atoms other than hydrogen. The mean bond length averages each kind of bond's median, and leaves out bonds to hydrogen. The formation energy is from the elements' crystals and molecules, whose runs had their own cutoff and k-meshes, with no correction. The electrons' responses are plain r²SCAN's. The spectrum is of independent electrons on a finer mesh, with the empty bands raised by HSE06's shift. The index is at 633 nm, from ε∞ in a finite field, with that spectrum's dispersion. A defect's absorption can pull a cell's index below √ε∞.", "check_against_measurements": {"summary": "Against measurements on deposited films, at their measured densities, this method's mean error, and its root-mean-square error in a change, were: Young's modulus 15% high and 31% (9 cases, and 4 with no value); index 31% high and 76% (10 cases, and 7 with no value); dielectric constant κ 4% low and 23% (13 cases, and 1 with no value). Over amorphous materials of all sorts, they were 1% high and 2% for 50 bond lengths, and 1% high and 13% for 53 coordination numbers. The index did no better than predicting no change. No formation energy or thermal conductivity was compared.", "properties": {"Young's modulus": {"bar": "missed, with an error in a change of 31%, against a bar of 22% and 143% for predicting no change", "least_change_taken_as_resolved": "37%"}, "dielectric constant κ": {"bar": "missed, with an error in a change of 23%, against a bar of 15% and 40% for predicting no change", "least_change_taken_as_resolved": "27%"}, "mean bond length": {"bar": "missed, with an error in a change of 2.7% among films, against a bar of 2% and 22% for predicting no change", "least_change_taken_as_resolved": "4%"}, "mean coordination number": {"bar": "missed, with an error in a change of 13% (15% among films), against a bar of 10% and 69% for predicting no change", "least_change_taken_as_resolved": "17%"}}, "failed": {"refractive index": "an error in a change of 76%, against a bar of 3.5% and 18% for predicting no change"}}, "atoms_in_the_cell": {"B": 6, "C": 88, "H": 16}, "density_g_per_cm3": 1.95, "youngs_modulus_gpa": 167.531, "mean_coordination": 3.064, "mean_bond_length_angstrom": 1.464, "formation_energy_ev_per_atom": 0.474, "pressure_gpa": 0.134, "bulk_modulus_gpa": 125.78, "shear_modulus_gpa": 65.543, "hse06_gap_between_levels_at_gamma_ev": 0.274, "failures": ["It gave no response to a field. Its gap in r²SCAN is under 0.25 eV, which is too narrow for a finite field."], "structure_from_the_learned_potential": {"cubic_cell_side_angstrom": 9.896, "positions_angstrom": {"B": [[7.699, 8.93, 6.792], [5.538, 1.834, 0.977], [2.059, 6.226, 2.262], [0.23, 6.287, 4.193], [5.524, 5.861, 0.249], [2.137, 0.625, 2.48]], "C": [[9.619, 3.664, 6.926], [0.35, 9.574, 7.48], [0.64, 3.633, 4.279], [5.217, 9.237, 1.623], [2.892, 9.667, 7.232], [6.473, 1.169, 8.434], [8.889, 7.714, 1.03], [4.497, 4.509, 6.56], [5.684, 8.076, 1.536], [7.287, 8.999, 5.304], [2.758, 9.509, 5.69], [7.91, 9.542, 9.707], [6.588, 2.264, 5.771], [8.666, 2.075, 3.588], [7.795, 2.142, 6.404], [0.123, 6.072, 7.133], [6.344, 5.184, 3.402], [7.722, 1.703, 7.741], [8.104, 8.003, 4.78], [2.505, 8.39, 0.994], [2.848, 4.933, 2.456], [9.195, 4.17, 9.537], [6.878, 9.618, 8.802], [8.982, 2.841, 5.987], [6.495, 2.086, 9.703], [7.916, 3.298, 3.076], [3.77, 1.284, 2.398], [6.015, 6.779, 1.417], [3.496, 3.089, 8.791], [9.337, 8.704, 2.01], [6.852, 5.896, 2.302], [5.244, 4.261, 0.413], [2.67, 8.041, 5.278], [6.272, 3.462, 4.992], [4.809, 3.124, 1.351], [6.056, 9.361, 4.697], [6.075, 7.235, 7.76], [9.122, 7.778, 8.525], [1.502, 0.309, 7.721], [0.961, 6.934, 3.003], [1.749, 1.584, 8.324], [3.203, 1.752, 8.438], [8.091, 5.47, 1.801], [3.898, 0.76, 7.8], [8.563, 4.063, 1.996], [9.607, 3.249, 8.375], [2.232, 5.069, 9.231], [5.406, 5.53, 4.39], [2.45, 6.993, 0.95], [9.189, 8.806, 7.418], [8.365, 0.67, 0.712], [3.746, 2.758, 2.186], [4.729, 3.883, 8.904], [9.64, 1.339, 2.703], [1.164, 2.814, 8.572], [2.556, 6.128, 9.788], [6.917, 3.897, 3.783], [8.627, 2.143, 8.623], [0.705, 8.24, 2.548], [8.874, 6.256, 0.904], [5.454, 6.153, 8.563], [2.675, 3.604, 2.726], [8.115, 2.078, 0.15], [5.295, 1.05, 7.484], [9.109, 0.25, 1.809], [6.614, 8.495, 7.884], [5.407, 4.503, 5.381], [8.648, 3.411, 0.648], [4.917, 5.016, 7.956], [1.056, 1.706, 2.768], [2.255, 3.748, 8.868], [9.404, 2.827, 4.665], [5.579, 1.285, 6.175], [6.131, 3.475, 9.293], [5.125, 0.384, 5.134], [9.559, 6.423, 8.412], [1.456, 3.022, 3.309], [8.956, 7.119, 4.648], [1.805, 9.068, 1.983], [8.623, 8.304, 9.7], [9.296, 5.607, 9.597], [3.721, 0.293, 4.762], [4.873, 0.645, 1.654], [3.263, 0.674, 3.576], [0.249, 4.877, 6.38], [3.846, 7.172, 5.431], [4.498, 6.643, 4.377], [0.572, 4.939, 4.974]], "H": [[7.96, 1.358, 4.01], [2.363, 8.035, 4.244], [4.225, 3.466, 6.723], [0.286, 6.955, 6.532], [3.091, 8.677, 7.658], [6.265, 6.858, 6.754], [3.826, 5.091, 2.015], [6.873, 4.031, 8.741], [1.786, 0.028, 5.418], [3.562, 4.999, 6.279], [5.781, 8.78, 3.829], [4.112, 6.901, 6.44], [4.276, 7.059, 3.401], [9.627, 4.149, 2.27], [3.075, 8.958, 0.269], [1.856, 7.593, 5.852]]}}, "structure_relaxed_by_dft": {"cubic_cell_side_angstrom": 9.896, "positions_angstrom": {"B": [[7.716, 8.885, 6.705], [5.56, 1.895, 0.94], [2.015, 6.192, 2.258], [0.206, 6.234, 4.194], [5.57, 5.882, 0.202], [1.99, 0.549, 2.655]], "C": [[9.63, 3.67, 6.948], [0.36, 9.553, 7.446], [0.671, 3.638, 4.291], [5.337, 9.269, 1.635], [2.886, 9.666, 7.209], [6.485, 1.16, 8.445], [8.86, 7.7, 1.035], [4.481, 4.511, 6.558], [5.716, 8.086, 1.535], [7.256, 8.943, 5.235], [2.742, 9.527, 5.661], [7.89, 9.544, 9.722], [6.597, 2.239, 5.771], [8.67, 2.092, 3.61], [7.802, 2.146, 6.408], [0.132, 6.075, 7.142], [6.279, 5.126, 3.356], [7.753, 1.677, 7.736], [8.037, 7.912, 4.743], [2.508, 8.386, 1.106], [2.866, 4.947, 2.465], [9.199, 4.171, 9.532], [6.858, 9.613, 8.844], [8.991, 2.855, 5.995], [6.501, 2.115, 9.665], [7.883, 3.269, 3.06], [4.05, 1.351, 2.528], [6.034, 6.767, 1.389], [3.506, 3.098, 8.808], [9.313, 8.683, 2.025], [6.845, 5.877, 2.301], [5.279, 4.303, 0.389], [2.663, 8.056, 5.235], [6.232, 3.421, 4.977], [4.902, 3.218, 1.391], [6.033, 9.36, 4.645], [6.09, 7.27, 7.715], [9.146, 7.807, 8.53], [1.501, 0.283, 7.726], [0.904, 6.874, 3.003], [1.764, 1.569, 8.35], [3.21, 1.744, 8.46], [8.081, 5.46, 1.826], [3.898, 0.76, 7.801], [8.545, 4.058, 2.01], [9.633, 3.235, 8.388], [2.23, 5.072, 9.249], [5.348, 5.486, 4.338], [2.41, 7.002, 0.972], [9.176, 8.796, 7.381], [8.378, 0.69, 0.713], [3.873, 2.817, 2.239], [4.732, 3.913, 8.903], [9.63, 1.358, 2.7], [1.178, 2.799, 8.597], [2.476, 6.157, 9.779], [6.862, 3.842, 3.751], [8.647, 2.134, 8.626], [0.635, 8.204, 2.598], [8.851, 6.25, 0.889], [5.45, 6.196, 8.53], [2.73, 3.611, 2.745], [8.13, 2.088, 0.15], [5.298, 1.044, 7.499], [9.098, 0.266, 1.803], [6.648, 8.523, 7.843], [5.37, 4.461, 5.36], [8.66, 3.412, 0.646], [4.906, 5.044, 7.941], [1.05, 1.736, 2.75], [2.268, 3.735, 8.884], [9.432, 2.832, 4.686], [5.588, 1.261, 6.188], [6.146, 3.502, 9.238], [5.116, 0.38, 5.132], [9.574, 6.442, 8.425], [1.492, 3.044, 3.302], [8.89, 7.019, 4.621], [1.746, 9.032, 2.084], [8.625, 8.313, 9.7], [9.283, 5.622, 9.587], [3.714, 0.302, 4.739], [4.952, 0.7, 1.68], [3.283, 0.694, 3.533], [0.26, 4.872, 6.41], [3.824, 7.163, 5.408], [4.46, 6.615, 4.347], [0.605, 4.931, 4.996]], "H": [[7.984, 1.366, 4.061], [2.385, 8.056, 4.189], [4.173, 3.479, 6.74], [0.301, 6.953, 6.529], [3.103, 8.667, 7.617], [6.267, 6.887, 6.705], [3.858, 5.149, 2.065], [6.892, 4.053, 8.676], [1.764, 0.052, 5.41], [3.55, 5.022, 6.269], [5.716, 8.798, 3.775], [4.08, 6.898, 6.425], [4.226, 7.036, 3.37], [9.607, 4.113, 2.331], [3.108, 8.983, 0.423], [1.822, 7.617, 5.79]]}}, "run_times": ["melt and quenches on learned NEPs in LAMMPS, and an anneal on PET-MAD-S 1.6, 6 runs (110 to 111 atoms): 5,771 to 8,808 s each on 4 vCPUs (AMD EPYC).", "r²SCAN+rVV10 relaxation in VASP, 6 runs (110 to 111 atoms): 288 to 899 s each on 16 vCPUs (AMD EPYC, Intel Xeon).", "a step, with no result, 4 runs: 28 to 3,616 s each on 16 vCPUs (Intel Xeon).", "r²SCAN+rVV10 elastic constants in VASP, 6 runs (110 to 111 atoms): 488 to 1,002 s each on 16 vCPUs (AMD EPYC, Intel Xeon).", "HSE06 levels in VASP, 4 runs (110 to 111 atoms): 55 to 157 s each on 16 vCPUs (AMD EPYC, Intel Xeon).", "r²SCAN optical spectrum in VASP, 4 runs (110 to 111 atoms): 176 to 349 s each on 16 vCPUs (AMD EPYC, Intel Xeon)."]}